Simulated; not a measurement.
{"formula": "Ca3ScAl8", "space_group": "P3m1", "property": "relaxed structure and formation energy", "method": {"name": "r²SCAN", "program": "dft", "known_error": "On alloys and other crystals with few anions or none in our tests, it missed measured formation enthalpies by 0.05 eV per atom and volumes by 1.5% on average. Its competing phases and elements may have used any of our builds. Put on one zero, their energies agreed within 0.13 meV per atom in nine of ten, but about one magnetic run in fifty ended in another state."}, "notes": ["A learned potential took the relaxation's first steps, and DFT finished it. No distortion of lower symmetry was looked for, except any that an order of spins or orbitals brings, so the crystal may be unstable against one.", "The hull is built from a list of measured and predicted phases of these elements, in the same method. Most of those were relaxed by a learned potential and then loosely by DFT, which in a few left the potential's cell as it was.", "In our tests the cohesive energies of 22 transition metals missed by 0.4 eV per atom on average, and a compound carries its elements' errors in proportion.", "The states at the Fermi level are averaged over about 0.1 eV.", "A label such as Ca1 counts that element's sites, in the structure's order.", "The formation energy is relative to fcc Ca, hcp Sc (ferromagnetic in r²SCAN, unlike the real metal; the moments lower that metal by about 40 meV per Sc atom) and fcc Al."], "caution": "Some of these results are doubtful; see the notes after them.", "values": {"formation_energy_eV_per_atom": -0.362, "energy_above_hull_meV_per_atom": 42, "cohesive_energy_eV_per_atom": 3.61, "band_gap_eV": 0.0, "states_at_fermi_level_per_eV_per_atom": 0.48, "unenhanced_sommerfeld_coefficient_mJ_per_K2_per_mol_of_atoms": 1.13, "density_g_per_cm3": 2.59, "volume_Å3_per_atom": 20.35, "magnetic_order": "none", "dimensions_of_bonding": 3, "is_polar": true, "nearest_neighbours_Å": {"Al–Al": 2.72, "Sc–Al": 3.2, "Ca–Al": 3.22}, "neighbours": {"Ca1": "12 Al (6 at 3.22, 3 at 3.23 and 3 at 3.26 Å), 1 Ca at 3.37 Å and 3 Sc at 3.43 Å", "Ca2": "12 Al (9 at 3.27 and 3 at 3.36 Å) and 4 Ca (1 at 3.37 and 3 at 3.43 Å)", "Ca3": "12 Al (3 at 3.26, 6 at 3.27 and 3 at 3.35 Å), 1 Sc at 3.33 Å and 3 Ca at 3.43 Å", "Sc": "12 Al (6 at 3.20, 3 at 3.26 and 3 at 3.27 Å) and 4 Ca (1 at 3.33 and 3 at 3.43 Å)", "Al1": "6 Al (3 at 2.84 and 3 at 2.87 Å) and 6 Ca (3 at 3.26 and 3 at 3.27 Å) [icosahedron]", "Al2": "6 Al (3 at 2.75 and 3 at 2.77 Å), 3 Ca at 3.26 Å and 3 Sc at 3.27 Å [icosahedron]", "Al3": "6 Al at 2.72 to 2.87 Å, 5 Ca (2 at 3.22, 2 at 3.27 and 1 at 3.35 Å) and 1 Sc at 3.26 Å [icosahedron]", "Al4": "6 Al at 2.74 to 2.84 Å, 2 Sc at 3.20 Å and 4 Ca (1 at 3.23, 2 at 3.27 and 1 at 3.36 Å) [icosahedron]"}, "lowest_mixture_of_other_formulas": [{"formula": "CaAl2", "space_group": "Fd-3m", "share_of_atoms": 0.75, "formation_energy_eV_per_atom": -0.363, "structure_is_from": "the Materials Project"}, {"formula": "ScAl2", "space_group": "Fd-3m", "share_of_atoms": 0.25, "formation_energy_eV_per_atom": -0.53, "structure_is_from": "the Materials Project"}], "energy_above_that_mixture_meV_per_atom": 42}, "structure": {"cell": {"a": 5.552, "c": 9.149}, "sites": [["Ca", "1a", 0, 0, 0], ["Ca", "1a", 0, 0, 0.3681], ["Ca", "1b", "1/3", "2/3", 0.5027], ["Sc", "1b", "1/3", "2/3", 0.8662], ["Al", "1c", "2/3", "1/3", 0.4368], ["Al", "1c", "2/3", "1/3", 0.9351], ["Al", "3d", 0.4965, 0.5035, 0.1788], ["Al", "3d", 0.8356, 0.1644, 0.6921]], "relaxed_in": "r²SCAN", "before_relaxation": {"source": "a calculated one from the Alexandria database", "space_group": "P3m1", "cell": {"a": 5.599, "c": 9.083}, "sites": [["Ca", "1a", 0, 0, 0], ["Ca", "1a", 0, 0, 0.3685], ["Ca", "1b", "1/3", "2/3", 0.5035], ["Sc", "1b", "1/3", "2/3", 0.8668], ["Al", "1c", "2/3", "1/3", 0.4369], ["Al", "1c", "2/3", "1/3", 0.9347], ["Al", "3d", 0.4952, 0.5048, 0.179], ["Al", "3d", 0.8368, 0.1632, 0.6919]]}}, "notes_on_the_results": {"notes": ["Another structure of this formula, one from Alexandria in space group R3m, lies 15 meV per atom below the crystal. That structure has a formation energy of −0.377 eV per atom and 20.3 Å³ per atom, and is listed with 12 atoms in its primitive cell. On its own mesh of k-points, that structure's gap is zero in r²SCAN.", "No lower state came from starting with parallel or opposed spins."]}, "run_times": {"relaxation_and_ground_state": ["The learned potential PET-MAD, first guess at the structure, which DFT may not use (12 atoms): 9 s on 4 vCPUs (AMD EPYC).", "r²SCAN single point, 6 runs (12 atoms): from 7 s (196 k-points, light settings) to 21 s (450 k-points) on 4 vCPUs (AMD EPYC), summing to 87 s.", "r²SCAN single point, 3 runs (24 atoms, spin-polarised, light settings): from 12 s (98 k-points) to 22 s (96 k-points) on 16 vCPUs (AMD EPYC), summing to 51 s.", "r²SCAN relaxation, 2 runs (12 atoms): 8 s (196 k-points, 4 steps) and 17 s (450 k-points, 5 steps) on 16 vCPUs (AMD EPYC).", "r²SCAN single point with band energies (12 atoms, 240 k-points, bands at 131 k-points): 12 s on 16 vCPUs (AMD EPYC).", "Together these used 30 vCPU-minutes."]}}